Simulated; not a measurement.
{"formula": "BaCa2As2", "space_group": "P-3m1", "property": "infrared spectrum", "method": {"name": "r²SCAN+rVV10, from the harmonic vibrations at Γ and the Born charges, with the response to a field in r²SCAN", "program": "dft", "known_error": "In our tests of r²SCAN on 200 measured infrared and Raman lines of 41 crystals, half of the frequencies were within 1.6% and nine in ten within 7%, soft ones worst, but no intensity was compared with a measurement."}, "notes": ["By symmetry, the optical modes are 2A1g + 2Eg, seen in Raman spectra alone; and 2A2u + 2Eu, seen in infrared spectra alone.", "Only a few kinds of bond are examined in naming a mode's motion, so it may also stretch others.", "The lines are at their harmonic, transverse frequencies. Stability away from Γ wasn't calculated. Intensities are areas, averaged over directions and for a mole of the formula as it's written. A relative one has the largest as 100, and is null where symmetry forbids the line. Brackets give the direction of the field that is absorbed. Only the main shares of the kinetic energy are given.", "The remaining notes are on the crystal's structure and ground state.", "The gap in r²SCAN+rVV10 is typically 20 to 30% too narrow, by our tests."], "values": {"infrared_active_lines": 4, "strongest_line_cm-1": 199, "its_intensity_km_per_mol": 731, "total_intensity_km_per_mol": 1343, "highest_polar_longitudinal_frequency_cm-1": 242, "lines": [{"frequency_cm-1": 79, "symmetry": "Eu (⊥ c)", "relative_intensity": 21, "raman_active": false, "kinetic_energy": "Ba 63%, As 25%"}, {"frequency_cm-1": 96, "symmetry": "Eg", "relative_intensity": null, "raman_active": true, "kinetic_energy": "As 79%, Ca 21%"}, {"frequency_cm-1": 110, "symmetry": "A2u (∥ c)", "relative_intensity": 29, "raman_active": false, "kinetic_energy": "Ba 55%, As 45%"}, {"frequency_cm-1": 143, "symmetry": "A1g", "relative_intensity": null, "raman_active": true, "kinetic_energy": "As 99%"}, {"frequency_cm-1": 184, "symmetry": "A2u (∥ c)", "relative_intensity": 33, "raman_active": false, "kinetic_energy": "Ca 78%", "motion": "stretches Ca–As"}, {"frequency_cm-1": 188, "symmetry": "A1g", "relative_intensity": null, "raman_active": true, "kinetic_energy": "Ca 99%"}, {"frequency_cm-1": 199, "symmetry": "Eu (⊥ c)", "relative_intensity": 100, "raman_active": false, "kinetic_energy": "Ca 66%, As 34%", "motion": "stretches Ca–As"}, {"frequency_cm-1": 211, "symmetry": "Eg", "relative_intensity": null, "raman_active": true, "kinetic_energy": "Ca 79%, As 21%", "motion": "stretches Ca–As"}]}, "structure": {"cell": {"a": 4.859, "c": 7.948}, "sites": [["Ba", "1a", 0, 0, 0], ["Ca", "2d", "1/3", "2/3", 0.3622], ["As", "2d", "1/3", "2/3", 0.7442]], "relaxed_in": "r²SCAN+rVV10", "starting_structure": "a calculated one, made by putting other elements into a structure from the Materials Project or the Crystallography Open Database and relaxing it with the learned potential PET-OMat"}, "ground_state": {"method": "r²SCAN+rVV10", "program": "dft", "energy_above_hull_meV_per_atom": 0, "magnetic_order": "none"}, "notes_on_the_results": {"notes": ["The Born charges, as means over directions and each element's atoms, are 2.49 for Ba, 1.81 for Ca and −3.06 for As."]}, "run_times": {"this_property": ["r²SCAN+rVV10 finite-difference Γ-point phonons with their ground state (5 atoms, 144 k-points): 19 s on 16 vCPUs (AMD EPYC).", "r²SCAN DFPT permittivity and Born charges with their ground state (5 atoms, 144 k-points, further k-points of its own for the field's response): 33 s on 4 vCPUs (AMD EPYC).", "Together these used 7.3 vCPU-minutes."]}}